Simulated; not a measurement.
{"what": "Modifying a surface, as before an etch: H replaced by Cl, on 4H-SiC(0001), with one H on each top Si atom", "coverage": "9 exchanges in the cell, which is 9.2 per nm², or 3/4 for each (1×1) cell of the unreconstructed face", "series": "The coverage changes, through 1, 3, 6, 9 and 12 in the cell.", "method": "Plane-wave PAW DFT in our DFT code, with a smooth cutoff centred on 570 eV, a Γ-centred 3×3 mesh, a dipole correction, and Gaussian smearing of 0.02 eV, extrapolated to zero. Slabs and gases were relaxed in r²SCAN+rVV10. RPBE, rev-vdW-DF2 and HSE06 are single points on the r²SCAN+rVV10 structures and lattice, and of those only rev-vdW-DF2 has dispersion. The cell keeps the untreated lattice, so a modified layer can be strained. Energies have no zero-point, thermal or spin–orbit terms, and none is a barrier. Each slab's energy had a search for lower electronic states, spin-polarised ones included (a lighter one in HSE06). Each gas is the lowest of a few shapes, in each functional's own lowest spin, which needn't be the measured ground state.", "starting_surface": "C₄₈H₂₄Si₄₈, over 98.3 Å². The slab was cut from the bulk crystal, with 4 bilayers and an H-capped back. The lowest bilayer and its H are held. It ends on a hexagonally stacked bilayer, which is one of this polytype's two sorts of terrace.", "search": "Basin hopping with short anneals, on the learned potentials PET-MAD-XS and PET-MAD-S (1.6), which have no spin, tried 15,198 structures, with the added atoms on the surface, in its bonds and beneath it. From the lowest, 200 more were tried on another learned potential. The lowest structures at a lower coverage (repeated at other sites) and with other added elements were also tried here, first on a learned potential. The surface's own atoms could move, but none was added or lost beyond the exchange, which fixes only the net composition. A structure didn't count if a molecule had come off (but for a hydride that hydrogen bonds hold), if two like added atoms had bonded, if one lay among the held atoms, or if it stood over 6 Å above the starting top. DFT calculated 12 of them and relaxed 11, with PET-MAD-S choosing the optimiser's steps. The lowest in this cell needn't be the real surface's form, nor one that it can reach.", "known_errors": "This kind's check against measurements passed for structures, and missed for energies and levels. In r²SCAN+rVV10, 25 bond lengths of adatoms on metals, Si and Ge were off by a mean 1.3% (0.03 Å), and the commonest site was right in all 30 layers, though for I on Ni(100) the lowest structure was a rebuilt one, and not the measured overlayer. It overbound H, O, Cl and I on metals by a mean 12% of the bond to the free atom (0.41 eV in 14 cases, against a mark of 8%), and by 28% in the four with a halogen. On those 14, rev-vdW-DF2 erred by 12% and RPBE by 5%. They take the lowest calculated coverage, which can be below the measured one. In r²SCAN+rVV10, eight changes of a work function, ionisation energy or electron affinity were off by a mean 38% (0.51 eV, against a mark of 25%), and 11 of 12 measured signs were right. The largest error was 87% (2.6 eV), for O on diamond, where the search found a rebuilt layer that the real surface needn't have. No binding energy was checked on a semiconductor. Against nine measured enthalpies of reactions among main-group gases, the bare electronic energies were off by a mean 2% (0.16 eV) in r²SCAN+rVV10, 8% in RPBE, 5% in rev-vdW-DF2 and 2% in HSE06. Against four of tungsten's fluorides, which also lack spin–orbit coupling, r²SCAN+rVV10 overbound by a mean 7% (0.9 eV). Removal energies haven't been checked against measurements, and aren't etch rates. They can jump by several eV between coverages, with how well the hole heals. Of about 1,600 whose remaining atoms another calculation also reached, a fifth were over 10% lower with the rest in its lowest known form. RPBE's removal energies can be far below the others'. In one test each on Si, TiN and HfO₂, relaxing the slabs in RPBE at its own volume raised them by 1, 5 and 19% (up to 0.65 eV), which closed under a fifth of that difference. A second search, twice as hard and from another seed, ended over 0.05 eV a cell above or below the first in 3 of 78 plain overlayers, and in 33 of 76 rebuilt layers. Those 33 differed by a median 3% of the mean reaction energy (0.04 eV), and four by over 10%. On the same structures and one k-point, VASP differed from our DFT code by a mean 0.7% in both 173 reaction energies (0.01 eV) and 100 removal energies (0.03 eV). Lower structures can still have been missed. A rebuilt layer's shift of levels depends on the structure that its search ended in, which all the methods share. In 76 such layers a second search moved it by a mean 22% (0.24 eV) in r²SCAN+rVV10, and by up to 2 eV, with a change of sign. It moved 78 plain overlayers' shifts by a mean 4%, and seven of those by 0.05 to 0.5 eV.", "lowest_structure_in_r²SCAN+rVV10": "Back bonds broken in the cell, besides those of the atoms that were exchanged: 12. Added atoms that lie beneath a neighbour: 0. Atoms other than H, N, O, S and halogens that lie over 1.2 Å from the starting places that they best match: 12 Si (up to 1.8 Å). With so many moved, another matching of the atoms could give far fewer broken and new bonds. New bonds among the surface's own atoms: 12 C–Si. Its top plane has slid as a whole into another stacking, which counts as broken and new bonds.", "reaction_energies_eV (negative is downhill)": [{"reaction": "H(surface) + HCl(g) → Cl(surface) + H₂(g)", "mean_from_the_starting_surface": {"r²SCAN+rVV10": -0.69, "RPBE": -0.23, "rev-vdW-DF2": -0.65, "HSE06": -0.4}, "methods_on_its_sign": "they agree", "mean_from_6_to_9_in_the_cell": {"r²SCAN+rVV10": -0.35, "RPBE": 0.23, "rev-vdW-DF2": -0.31, "HSE06": -0.02}}, {"reaction": "H(surface) + 1/2 Cl₂(g) → Cl(surface) + 1/2 H₂(g)", "mean_from_the_starting_surface": {"r²SCAN+rVV10": -1.65, "RPBE": -1.14, "rev-vdW-DF2": -1.52, "HSE06": -1.38}, "methods_on_its_sign": "they agree"}], "taking_off_an_atom": {"about": "The energy to take one atom of the surface into the gas, alone or with ligands from within 5 Å. PET-MAD-S ranked up to 12 unlike atoms that have enough within that reach, mostly with only their own and the nearest others, and DFT relaxed what the easiest of those left behind. That had no further search, so each value is an upper bound on its reaction's energy in this cell. A lone atom was taken from a modified site. Bonds and moves are net changes, since a like atom can drop into the hole. Only these products were tried.", "from_this_surface": [{"leaves_as": "SiCl(g)", "its_unpaired_electrons_in_r²SCAN+rVV10": 1, "energy_eV": {"r²SCAN+rVV10": 7.6, "RPBE": 5.83, "rev-vdW-DF2": 7.2, "HSE06": 7.14}, "methods_on_the_sign": "they agree", "bonds_cut": {"C–Si": 3, "Si–H": 1, "Si–Cl": 1}, "net_bonds_gained_by_the_rest": {"C–H": 1}, "its_ligands": "It had none of its 1 ligand, and took 1 from other atoms.", "atoms_tried": 10, "largest_move_of_the_rest_Å": 1.94}, {"leaves_as": "SiCl₄(g)", "its_unpaired_electrons_in_r²SCAN+rVV10": 0, "energy_eV": {"r²SCAN+rVV10": 7.46, "RPBE": 4.21, "rev-vdW-DF2": 6.97, "HSE06": 6.39}, "methods_on_the_sign": "they agree", "bonds_cut": {"C–Si": 3, "Si–Cl": 3}, "its_ligands": "It had 1 of its 4 ligands, and took 3 from other atoms.", "atoms_tried": 12, "largest_move_of_the_rest_Å": 0.44}, {"leaves_as": "CCl₄(g)", "its_unpaired_electrons_in_r²SCAN+rVV10": 0, "energy_eV": {"r²SCAN+rVV10": 13.1, "RPBE": 9.46, "rev-vdW-DF2": 11.98, "HSE06": 11.99}, "methods_on_the_sign": "they agree", "bonds_cut": {"C–Si": 4, "Si–Cl": 4}, "net_bonds_gained_by_the_rest": {"Si–Si": 3}, "its_ligands": "It had none of its 4 ligands, and took 4 from other atoms.", "atoms_tried": 11, "largest_move_of_the_rest_Å": 0.73}], "from_the_starting_surface": [{"leaves_as": "SiH(g)", "its_unpaired_electrons_in_r²SCAN+rVV10": 1, "energy_eV": {"r²SCAN+rVV10": 8.94, "RPBE": 7.86, "rev-vdW-DF2": 8.6, "HSE06": 8.72}, "methods_on_the_sign": "they agree", "bonds_cut": {"C–Si": 3, "Si–H": 2}, "net_bonds_gained_by_the_rest": {"C–H": 1}, "its_ligands": "It had 1 of its 1 ligand, but by the net change it left 1 of those behind, and took 1 from other atoms.", "atoms_tried": 1, "largest_move_of_the_rest_Å": 1.93}]}, "the_modified_layer": {"about": "All in r²SCAN+rVV10, as means over each group. For the surface's own atoms, two numbers are the values before and after the modification. Bonds are judged by distance. A back bond joins two of the starting surface's atoms, other than H and terminal groups, and counts as broken once it's 25% longer or another atom has gone into it. ICOHP (more negative for a stronger covalent bond, and not a bond energy) and the bond order ICOBI come from our DFT code's own, still provisional projection, and compare only between bonds of the same elements. Bader's charges are left out where their basins are in doubt. Löwdin's depend on the projection, and show only trends.", "added_atoms": [{"atoms": "9 Cl, bonded to 1 Si", "height_over_those_Å": 2.03, "Bader_charge_e": -0.77, "Löwdin_charge_e": -0.19, "Cl–Si": {"length_Å": 2.039, "ICOHP_eV": -7.78, "ICOBI": 0.9}}], "lowest_and_highest_added_atom_over_the_starting_top_Å": [0.53, 0.56], "mean_distance_to_the_nearest_like_added_atom_Å": {"Cl": 3.06}, "the_surface's_atoms": [{"atoms": "9 Si, bonded to 1 Cl of the added atoms", "rise_Å": 0.0, "Bader_charge_e": [2.87, 2.92], "change_of_Löwdin_charge_e": 0.13, "back_bonds_an_atom": {"before": 3.0, "kept": 2.0, "broken": 1.0, "new": {"C": 1.0}}, "kept_back_bonds": {"to": "C", "length_Å": [1.879, 1.876], "ICOHP_eV": [-7.02, -7.09], "ICOBI": [0.842, 0.819]}}], "broken_back_bonds_in_the_cell": 12}, "levels_eV": {"about": "The edges are the highest filled and lowest empty levels on the mesh, from the vacuum over the top face. The whole slab's are often states of its untreated back, so the upper half's take only levels with a third or more of their weight above about the starting slab's middle, and can jump by 1 eV or more as a level crosses that share. They are a thin slab's, which may be surface states, and aren't the bulk's ionisation energy or electron affinity.", "edges": {"r²SCAN+rVV10": {"before": {"whole_slab": [-6.13, -3.29], "upper_half": [-6.39, -3.29]}, "after": {"whole_slab": [-6.76, -4.32], "upper_half": [-6.9, -4.32]}}, "HSE06": {"before": {"whole_slab": [-6.5, -3.08], "upper_half": [-6.76, -3.08]}, "after": {"whole_slab": [-7.21, -4.19], "upper_half": [-7.42, -4.19]}}}, "rise_of_the_vacuum_level_over_the_held_atoms'_potential": {"r²SCAN+rVV10": 0.62, "RPBE": 0.54, "rev-vdW-DF2": 0.57, "HSE06": 0.7}}, "other_structures": {"others_that_r²SCAN+rVV10_relaxed_to_within_0.01_to_0.2_eV_a_cell": 3, "some_with_other_sites_or_bonds (which needn't be the next lowest)": [{"r²SCAN+rVV10_energy_above_this_one_eV_a_cell": 0.13, "added_atoms": "9 Cl bonded to 1 Si. Broken bonds of the surface's own: 0."}]}, "structure": {"about": "Relaxed in r²SCAN+rVV10, in Cartesian Å, and without its 79 deepest atoms.", "cell": [[10.652, 0.0, 0.0], [-5.326, 9.225, 0.0], [0.0, 0.0, 30.0]], "added": ["Cl 6.22 1.54 13.32", "Cl 1.00 7.66 13.31", "Cl -1.71 3.00 13.31", "Cl 3.30 0.02 13.30", "Cl -1.84 6.18 13.30", "Cl 3.87 9.06 13.29", "Cl 6.06 4.84 13.29", "Cl 3.50 3.11 13.29", "Cl 0.93 4.59 13.29"], "others": ["H 0.89 1.54 12.74", "H 3.55 6.16 12.73", "H -4.43 7.68 12.72", "Si 6.21 1.54 11.29", "Si 0.90 7.68 11.28", "Si 8.88 3.06 11.27", "Si 3.52 0.00 11.27", "Si 0.89 1.54 11.27", "Si -1.78 6.15 11.27", "Si 3.55 6.15 11.27", "Si 6.20 4.64 11.26", "Si 3.59 9.20 11.26", "Si 3.54 3.08 11.26", "Si 0.89 4.61 11.26", "Si -4.44 7.69 11.25", "C 7.10 3.08 10.68", "C 7.12 0.00 10.68", "C -0.89 7.69 10.68", "C 4.44 1.53 10.67", "C -0.89 4.61 10.66", "C 9.76 1.53 10.64", "C 1.77 6.15 10.64", "C 1.78 3.08 10.63", "C 4.43 4.61 10.63", "C -3.54 6.15 10.63", "C 1.77 0.00 10.61", "C 4.44 7.68 10.61", "Si 1.78 9.22 8.77", "Si 7.10 3.08 8.77", "Si -0.89 7.69 8.77", "Si 4.44 1.54 8.77", "Si -0.89 4.61 8.76"]}, "run_times": ["r²SCAN+rVV10 relaxation of the starting surface in our DFT code, with other functionals' single points (120 atoms): 1,669 s on 16 vCPUs (Intel Xeon).", "r²SCAN+rVV10 relaxations of a gas in our DFT code, with other functionals' single points, 7 runs (2 to 5 atoms): 29 to 682 s each on 8 vCPUs (AMD EPYC).", "r²SCAN+rVV10 relaxations with the treatment undone, in our DFT code (120 atoms): 258 s on 16 vCPUs (Intel Xeon).", "r²SCAN+rVV10 relaxations of the surfaces that products leave behind, in our DFT code, with other functionals' single points, 4 runs (115 to 118 atoms): 731 to 11,155 s each on 16 vCPUs (AMD EPYC, Intel Xeon).", "HSE06 single points in our DFT code, from r²SCAN+rVV10's states (120 atoms): 1,717 s on 32 vCPUs (Intel Xeon).", "HSE06 single points in our DFT code, from r²SCAN+rVV10's states, 3 runs (115 to 118 atoms): 40 to 107 s each on one H100.", "basin hopping on the learned potentials PET-MAD-XS and PET-MAD-S (1.6), 2 runs (120 atoms): 2,106 to 2,755 s each on 16 vCPUs (AMD EPYC).", "random changes to structures, with no calculation: 10 s on 4 vCPUs (Intel Xeon).", "relaxations with a learned potential, and not DFT, 4 runs (120 atoms): 1 to 18 s each on one shared H100.", "r²SCAN+rVV10 relaxations of a coverage's candidates in our DFT code, with other functionals' single points (120 atoms): 3,899 s on 16 vCPUs (Intel Xeon)."]}